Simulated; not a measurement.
{"formula": "Ag3F8", "space_group": "P2_1/c", "property": "phonon spectrum", "method": {"name": "harmonic phonons by finite displacements in r²SCAN", "program": "The DFT code for the forces and phonopy 4.13 for the interpolation, with our own scripts for the force constants and sums", "known_error": "In our tests of r²SCAN on magnetic insulators, mostly with a U, the highest optical frequency at Γ, without any longitudinal shift, was typically 1% from the measured one and at worst 35% (17 crystals), and the entropy, which lacks the spins' part, up to 22% too low (4)."}, "notes": ["The force constants are from frozen waves at 8 distinct wavevectors, on a superlattice that is at least 9 Å across.", "Its magnetic state has less symmetry than its space group, as has any distortion that comes with it, which can split modes, and where it makes two kinds of one named point, the softer is listed.", "The LO–TO splitting is from Born charges and ε∞ found by perturbation theory with PBEsol+U, on the crystal as relaxed in PBEsol+U, with a U of 5 eV on Ag, so the longitudinal modes and the highest frequency are less sure than the rest.", "The optical frequencies at Γ are without the shift of the longitudinal modes.", "The sums over the modes are given whether or not the crystal survives to each temperature, and leave out anharmonicity, thermal expansion and the spins' part.", "On a superlattice under 10 Å across the displacements at 0 K may be off by 5% or more.", "An instability between the calculated wavevectors could be missed, as could a weak one to a uniform strain.", "The Debye temperature is that of a Debye spectrum with the same mean frequency, and can lie far from the usual one, which rests on the sound waves.", "The dispersion's lines are in the reciprocal axes of the conventional cell, and run from Γ up to the wave that doubles the primitive cell. A point with * is interpolated, which is least sure for the lowest branches, and can make a real mode imaginary. At ζ = 0 the longitudinal modes have their shift for that direction. On a superlattice under 10 Å across, a low mode with * can be off by half or more, as one was in our test of HfVGe. Here the interpolation may well make the lowest modes too soft.", "Wavevectors q are in the reciprocal axes of the conventional cell.", "The remaining notes are on the crystal's structure and ground state.", "r²SCAN can choose the wrong magnetic order, or give one to a crystal that really has none."], "caution": "Some of these results are doubtful; see the notes after them.", "values": {"has_imaginary_modes": false, "highest_frequency_cm-1": 604, "optical_frequencies_at_gamma_cm-1": [30, 41, 58, 60, 62, 63, 74, 82, 82, 92, 96, 104, 107, 115, 116, 121, 133, 141, 142, 154, 166, 175, 179, 194, 196, 209, 210, 212, 219, 220, 226, 231, 237, 238, 240, 245, 252, 262, 270, 276, 286, 309, 320, 326, 333, 340, 350, 420, 428, 456, 463, 481, 487, 491, 507, 545, 546, 551, 559, 563, 565, 578, 601], "highest_longitudinal_frequency_at_gamma_cm-1": 604, "frequencies_at_zone_boundary_cm-1": {"q = (0, 1/2, 0)": [19, 19, 26, 26, 49, 49, 60, 60, 69, 69, 82, 82, 99, 99, 104, 104, 112, 112, 130, 130, 144, 144, 159, 159, 175, 175, 199, 199, 211, 211, 217, 217, 224, 224, 232, 232, 238, 238, 247, 247, 267, 267, 282, 282, 314, 314, 330, 330, 346, 346, 424, 424, 459, 459, 482, 482, 501, 501, 546, 546, 557, 557, 572, 572, 602, 602], "q = (1/2, 1/2, 1/2)": [31, 31, 48, 48, 54, 54, 73, 73, 77, 77, 80, 80, 84, 84, 106, 106, 119, 119, 136, 136, 154, 154, 168, 168, 183, 183, 186, 186, 194, 194, 212, 212, 221, 221, 231, 231, 240, 240, 262, 262, 265, 265, 281, 281, 302, 302, 333, 333, 357, 357, 423, 423, 460, 460, 485, 485, 499, 499, 548, 548, 557, 557, 566, 566, 576, 576], "q = (1/2, 0, 1/2)": [34, 34, 54, 54, 56, 56, 60, 60, 72, 72, 82, 82, 91, 91, 99, 99, 130, 130, 135, 135, 148, 148, 169, 169, 182, 182, 187, 187, 196, 196, 213, 213, 217, 217, 232, 232, 240, 240, 261, 262, 265, 265, 281, 281, 303, 303, 333, 333, 358, 358, 423, 423, 461, 461, 484, 484, 500, 500, 546, 546, 555, 555, 563, 563, 580, 581], "q = (0, 1/2, 1/2)": [40, 40, 54, 54, 61, 61, 75, 75, 77, 77, 92, 92, 97, 97, 109, 109, 110, 110, 127, 127, 147, 147, 151, 151, 170, 170, 178, 178, 196, 196, 212, 212, 231, 231, 239, 239, 241, 241, 249, 249, 261, 261, 285, 285, 295, 295, 338, 338, 350, 350, 458, 458, 467, 467, 478, 478, 497, 497, 546, 546, 557, 557, 572, 572, 580, 580], "q = (0, 0, 1/2)": [43, 43, 55, 55, 62, 62, 72, 72, 73, 73, 82, 82, 104, 104, 114, 114, 119, 119, 121, 121, 139, 139, 159, 159, 164, 164, 181, 181, 195, 195, 214, 214, 228, 228, 237, 237, 243, 243, 255, 255, 257, 257, 285, 285, 294, 295, 338, 338, 350, 350, 459, 459, 465, 465, 477, 477, 498, 498, 548, 548, 558, 558, 569, 569, 581, 581], "q = (1/2, 0, 0)": [48, 53, 63, 65, 69, 70, 72, 75, 82, 84, 100, 100, 101, 102, 104, 107, 114, 121, 121, 141, 145, 145, 152, 154, 171, 176, 186, 188, 193, 202, 203, 208, 224, 224, 231, 241, 243, 244, 248, 251, 257, 259, 289, 293, 293, 302, 330, 337, 346, 346, 458, 461, 464, 465, 473, 477, 498, 498, 544, 551, 557, 558, 568, 568, 571, 572], "q = (1/2, 1/2, 0)": [59, 59, 64, 64, 70, 70, 71, 71, 83, 83, 91, 91, 99, 99, 109, 109, 118, 118, 134, 134, 142, 142, 155, 155, 175, 175, 189, 189, 193, 193, 211, 211, 220, 220, 236, 236, 244, 244, 250, 250, 258, 258, 291, 291, 297, 297, 334, 334, 346, 346, 461, 461, 464, 464, 476, 476, 498, 498, 548, 548, 554, 554, 568, 568, 574, 574]}, "dispersion_cm-1": {"(ζ, 0, 0)": {"ζ = 0": [0, 0, 0, 30, 41, 58, 60, 62, 63, 74, 82, 82, 92, 96, 104, 107, 115, 116, 121, 133, 141, 142, 154, 166, 175, 188, 194, 196, 209, 210, 212, 220, 221, 226, 231, 237, 239, 240, 245, 255, 262, 270, 276, 286, 309, 320, 326, 333, 342, 350, 420, 428, 456, 469, 481, 487, 491, 507, 545, 546, 559, 563, 565, 566, 596, 601], "ζ = 1/4*": [31, 38, 52, 52, 56, 59, 64, 71, 75, 77, 82, 89, 97, 97, 99, 114, 115, 126, 130, 138, 142, 144, 157, 164, 165, 179, 184, 191, 197, 205, 214, 217, 219, 226, 234, 238, 241, 243, 248, 254, 257, 264, 286, 296, 297, 307, 329, 337, 342, 347, 435, 440, 460, 466, 483, 489, 495, 496, 548, 554, 559, 559, 566, 570, 580, 580], "ζ = 1/2": [48, 53, 63, 65, 69, 70, 72, 75, 82, 84, 100, 100, 101, 102, 104, 107, 114, 121, 121, 141, 145, 145, 152, 154, 171, 176, 186, 188, 193, 202, 203, 208, 224, 224, 231, 241, 243, 244, 248, 251, 257, 259, 289, 293, 293, 302, 330, 337, 346, 346, 458, 461, 464, 465, 473, 477, 498, 498, 544, 551, 557, 558, 568, 568, 571, 572]}, "(0, ζ, 0)": {"ζ = 0": [0, 0, 0, 32, 41, 58, 60, 62, 63, 74, 82, 86, 92, 97, 104, 107, 115, 116, 121, 133, 142, 149, 153, 166, 175, 179, 194, 196, 209, 210, 214, 219, 220, 226, 231, 237, 238, 242, 245, 252, 262, 271, 276, 286, 309, 320, 326, 333, 340, 350, 420, 428, 456, 463, 481, 487, 491, 510, 545, 546, 551, 563, 565, 578, 601, 604], "ζ = 1/4*": [10, 14, 20, 32, 39, 59, 59, 61, 64, 72, 81, 88, 90, 100, 104, 108, 109, 119, 120, 137, 140, 148, 154, 164, 174, 177, 196, 198, 209, 212, 213, 219, 220, 227, 229, 237, 238, 239, 246, 251, 263, 270, 278, 285, 310, 318, 327, 332, 342, 349, 421, 427, 457, 461, 481, 485, 494, 507, 545, 546, 553, 561, 567, 576, 601, 603], "ζ = 1/2": [19, 19, 26, 26, 49, 49, 60, 60, 69, 69, 82, 82, 99, 99, 104, 104, 112, 112, 130, 130, 144, 144, 159, 159, 175, 175, 199, 199, 211, 211, 217, 217, 224, 224, 232, 232, 238, 238, 247, 247, 267, 267, 282, 282, 314, 314, 330, 330, 346, 346, 424, 424, 459, 459, 482, 482, 501, 501, 546, 546, 557, 557, 572, 572, 602, 602]}, "(0, 0, ζ)": {"ζ = 0": [0, 0, 0, 30, 41, 58, 60, 62, 63, 74, 82, 82, 92, 96, 104, 107, 115, 116, 122, 133, 141, 142, 155, 166, 175, 179, 194, 196, 209, 210, 212, 220, 220, 226, 231, 237, 238, 240, 245, 253, 262, 270, 276, 286, 309, 320, 328, 333, 340, 350, 420, 428, 456, 468, 481, 487, 492, 507, 545, 546, 559, 563, 565, 574, 601, 602], "ζ = 1/4*": [20, 21, 43, 52, 55, 59, 67, 68, 70, 72, 79, 85, 93, 97, 99, 113, 113, 122, 128, 138, 141, 145, 151, 158, 160, 176, 190, 193, 196, 201, 217, 218, 225, 226, 236, 238, 239, 241, 246, 252, 259, 265, 281, 290, 296, 305, 338, 341, 344, 345, 433, 444, 461, 466, 486, 487, 494, 495, 551, 552, 560, 561, 567, 569, 583, 594], "ζ = 1/2": [43, 43, 55, 55, 62, 62, 72, 72, 73, 73, 82, 82, 104, 104, 114, 114, 119, 119, 121, 121, 139, 139, 159, 159, 164, 164, 181, 181, 195, 195, 214, 214, 228, 228, 237, 237, 243, 243, 255, 255, 257, 257, 285, 285, 294, 295, 338, 338, 350, 350, 459, 459, 465, 465, 477, 477, 498, 498, 548, 548, 558, 558, 569, 569, 581, 581]}}, "density_of_states": {"bin_width_cm-1": 40, "percent_of_modes": [2, 13, 11, 9, 9, 12, 8, 6, 6, 0, 2, 5, 5, 5, 7, 0]}, "mean_frequency_cm-1": 258, "mean_frequency_by_element_cm-1": {"Ag": 176, "F": 289}, "debye_temperature_of_the_mean_frequency_K": 496, "widest_gap_cm-1": 62, "branch_groups": [{"branches": 50, "range_cm-1": [0, 358], "kinetic_energy_percent": {"F": 68, "Ag": 32}}, {"branches": 8, "range_cm-1": [420, 510], "kinetic_energy_percent": {"F": 98}}, {"branches": 8, "range_cm-1": [544, 604], "kinetic_energy_percent": {"F": 75, "Ag": 25}}], "zero_point_energy_meV_per_atom": 48.1, "vibrational_free_energy_meV_per_atom": {"50 K": 47, "100 K": 44, "200 K": 29, "298 K": 4, "600 K": -110, "1000 K": -319}, "vibrational_entropy_J_per_K_mol_atoms": {"50 K": 3.5, "100 K": 9.4, "200 K": 19.9, "298 K": 27.8, "600 K": 43.8, "1000 K": 56.2}, "isochoric_heat_capacity_J_per_K_mol_atoms": {"50 K": 5.8, "100 K": 11.7, "200 K": 18.4, "298 K": 21.3, "600 K": 23.9, "1000 K": 24.5}, "isochoric_specific_heat_at_298_K_J_per_g_K": 0.492, "mean_on_site_force_constant_N_per_m": {"Ag": 363, "F": 122}, "rms_displacement_along_one_axis_at_298_K_Å": null, "rms_displacement_along_one_axis_at_0_K_Å": {"Ag": 0.041, "F": 0.069}, "rms_displacement_by_axis_at_298_K_Å": null}, "structure": {"cell": {"a": 4.952, "b": 11.155, "c": 6.961, "beta": 128.99}, "sites": [["Ag", "2a", 0, 0, 0], ["Ag", "4e", 0.2506, 0.1855, 0.5218], ["F", "4e", 0.0522, 0.7183, 0.7695], ["F", "4e", 0.0894, 0.0347, 0.3373], ["F", "4e", 0.4173, 0.1679, 0.208], ["F", "4e", 0.4621, 0.5928, 0.6711]], "relaxed_in": "r²SCAN", "starting_structure": "a measured one from the Crystallography Open Database"}, "ground_state": {"method": "r²SCAN", "program": "dft", "energy_above_hull_meV_per_atom": 0, "magnetic_order": "antiferromagnetic", "kind_of_order_is_decided_in_this_method": false}, "notes_on_the_results": {"notes": ["The zone's boundary is listed only where a wave doubles the cell. The softest mode there has 65% of its kinetic energy on Ag and 35% on F.", "In the interpolation, a few waves near zero frequency give 12% of the atoms' mass-weighted mean square displacement when warm. So the displacements at 298 K are unsettled and may be far off, and those at 0 K and the sums at 50 to 200 K are less sure than the rest.", "The forces are those of its calculated antiferromagnetic order at 0 K.", "The remaining notes are on the crystal's structure and ground state.", "The magnetic order is undecided, since the lowest states are too close to rank with confidence.", "The gap depends on the order: in r²SCAN and on the same k-points, another state, with a net moment of 1.0 μB per formula unit, has a gap that is 0.11 eV narrower.", "Without a U, the gap in r²SCAN of a compound with moments on an open d shell can be several times too narrow."]}, "run_times": {"this_property": ["r²SCAN single point, 299 runs (spin-polarised): from 73 s (44 atoms, 96 k-points) to 12 min (88 atoms, 48 k-points) on 16 vCPUs, summing to 17 h.", "PBEsol+U single point, 2 runs (44 atoms, 20 k-points, spin-polarised): 19 to 29 s each on 16 vCPUs (AMD EPYC).", "PBEsol+U search for the lowest filling of the orbitals (44 atoms, 6 k-points, spin-polarised, light settings): 76 s on 4 vCPUs (AMD EPYC).", "PBEsol+U relaxation, 2 runs (44 atoms, spin-polarised): 69 s (20 k-points, 10 steps) and 80 s (72 k-points, 2 steps) on 16 vCPUs (AMD EPYC).", "PBEsol+U single point with band energies, 3 runs (44 atoms, 72 k-points, spin-polarised): from 1.9 min (bands at 27 k-points) to 2.5 min (bands at 68 k-points) on 16 vCPUs (AMD EPYC), summing to 6.6 min.", "PBEsol+U DFPT permittivity and Born charges with their ground state (44 atoms, 40 k-points, 160-point k-mesh for the field's response in a reduced basis, spin-polarised): 18 min on 32 vCPUs (AMD EPYC).", "phonopy, phonon spectrum and thermal properties from given force constants (22 atoms): 7 s on 4 vCPUs (AMD EPYC).", "phonopy, phonon density of states from given force constants (22 atoms): 3 s on 4 vCPUs (AMD EPYC).", "phonopy, phonon dispersion from given force constants (22 atoms): 2 s on 4 vCPUs (Intel Xeon).", "Together these used 282 vCPU-hours."]}}